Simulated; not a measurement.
{"material": "Al0.67Sc0.33N with Mg on 2.08% of the cation sites and Ti on 2.08% of the cation sites, stress-free", "series": ["Al0.67Sc0.33N with 1 X on cation sites and 1 Ti on cation sites, in a cell of 48 formula units, stress-free: the element X changes", "Al0.67Sc0.33N with 1 Mg on cation sites and 1 X on cation sites, in a cell of 48 formula units, stress-free: the element X changes", "Al0.67Sc0.33N with n Mg on cation sites and n Ti on cation sites, in a cell of 48 formula units, stress-free: the number n changes"], "method": "Plane-wave PAW DFT in our DFT code, with static nuclei, in a neutral periodic cell of 48 formula units, Al30Sc16TiMgN48. Structures were searched with the learned potential PET-MAD, which also proposed the steps, and relaxed on r²SCAN+rVV10's forces at the k-point (¼, ¼, ¼). Values in r²SCAN, PBEsol and LDA are each relaxed again in that functional, on its own lattice, and HSE06's are single points on the r²SCAN+rVV10 structures. Energies, gaps and charges are taken on four k-points that include Γ, after a search for lower electronic states, which also tries spin in the main method, and in the others if the gap is narrow. A gap is between the last filled and the first empty level there, a defect's included. The smooth cutoff is centred at 570 eV, or 510 eV in HSE06. The cell's size and c/a are free, and it keeps its hexagonal shape. The cations are in one fixed quasi-random arrangement. Coordinations are Hoppe's effective ones, with their weighted bond lengths. The dopants' and vacancies' sites aren't searched again in the reversed state, so it can differ in energy. Uniform reversal is a climbing elastic band on which the columns of atoms along c are held in step. The atoms are otherwise free. A barrier is its top over the starting state. That top wasn't tested for a second unstable direction, so a lower way may lie beside it. The polarisation is half the charge that a reversal moves along c, by Berry phases. Those phases, and the images' and the reversed state's energies, are at (¼, ¼, ¼). The steepest slope is the field along c at which the band's own path would run downhill throughout. Nothing is relaxed in a field, so it only estimates the intrinsic coercive field. Real films switch by nuclei and moving walls, at lower fields. The free path holds no atoms, and its barrier depends on the cell's size. It was searched with PET-MAD, on which its way between the saddles rests. The other methods have only the saddle that is highest in the main one.", "known_errors": ["The checks against measurements give mean differences, for r²SCAN+rVV10 unless another method is named. Our marks were set beforehand. A value's is in brackets, and changes between compositions or stresses have to be within 50% of their size, with 80% going the right way.", "The polarisation, against the remanent one of AlScN, AlBN, AlYN, AlGdN, GaScN and ZnMgO films: 7% off on 15 values (mark 10%); the changes are 37% off; 6 of 6 go the right way. This met our marks.", "The steepest slope of a uniform reversal's energy against its polarisation, in stress-free cells, against alloy films' coercive fields: 4.0 times as large on 9 values (mark 50%). This missed our marks. In clamped AlScN it's 6 times. Films switch by nuclei and moving walls.", "That slope's relative changes, against those of coercive fields: the changes are 39% off; 12 of 14 go the right way. This met our marks.", "Barriers have no measured values. Other dopants weren't checked, nor the effects of vacancies.", "VASP's r²SCAN+rVV10 differs by 1% on 6 barriers (of 228 meV per formula unit on average).", "In undoped crystals, on 24 barriers (of 409 meV per formula unit on average), the differences from the RPA are 3% for r²SCAN+rVV10, 4% for r²SCAN, 8% for PBEsol, 4% for LDA and 2% for HSE06.", "The free path is searched twice, the second time harder, and the lower sound one is kept. ", "Our DFT code warns that the Berry phases' mesh is coarse, but 2×2×4 k-points changed 7 polarisations by 0.2% at most.", "Another quasi-random arrangement of the dopants changed 12 uniform barriers by 4% on average, and 19 meV per formula unit at most."], "starting_state": {"r²SCAN+rVV10": {"a_A": 3.274, "c_A": 4.987, "c_over_a": 1.523, "mean_u": 0.3966, "least_and_most_buckling_of_a_column_A": [0.33, 0.62], "volume_per_cation_site_A3": 23.15, "by_element": {"Al": {"coordination": 4.0, "bond_A": 1.906, "bader_charge_e": 2.49}, "Sc": {"coordination": 4.0, "bond_A": 2.075, "bader_charge_e": 1.88}, "Mg": {"coordination": 4.0, "bond_A": 2.061, "bader_charge_e": 1.69}, "Ti": {"coordination": 4.0, "bond_A": 1.948, "bader_charge_e": 2.05}, "N": {"coordination": 3.8, "bond_A": 1.949, "bader_charge_e": -2.26}}}, "gap_eV": {"r²SCAN+rVV10": 3.28, "HSE06": 4.25}}, "uniform_reversal": {"by the layered hexagonal structure": {"motion": "Each buckled layer flattens, and buckles the other way.", "barrier_meV_per_formula_unit": {"r²SCAN+rVV10": 67.9, "r²SCAN": 76.9, "PBEsol": 41.9, "LDA": 35.0, "HSE06": 66.7}, "polarisation_uC_per_cm2": {"r²SCAN+rVV10": 108.2, "r²SCAN": 109.4, "PBEsol": 105.8, "LDA": 105.3}, "steepest_slope_as_a_field_there_and_back_MV_per_cm": {"r²SCAN+rVV10": [10.9, 10.1], "r²SCAN": [12.1, 11.3], "PBEsol": [7.5, 6.8], "LDA": [6.7, 5.9]}, "reversed_state's_energy_meV_per_formula_unit": {"r²SCAN+rVV10": 6.0, "r²SCAN": 5.9, "PBEsol": 5.9, "LDA": 6.2}, "r²SCAN+rVV10": {"anions'_mean_travel_against_the_cations_A": 1.031, "effective_charge_of_an_anion_over_that_travel_e": -3.03, "images": {"charge_switched_uC_per_cm2": [0.0, 7.5, 17.1, 29.6, 46.9, 68.3, 111.8, 148.5, 170.0, 186.7, 199.3, 208.9, 216.5], "energy_meV_per_formula_unit": [0.0, 5.4, 19.3, 38.6, 57.6, 65.2, 57.8, 67.2, 59.6, 42.0, 23.9, 11.0, 6.0], "largest_force_left_eV_per_A": 0.05}}, "top": {"r²SCAN+rVV10": {"a_A": 3.405, "c_A": 4.42, "c_over_a": 1.298, "mean_u": 0.5353, "least_and_most_buckling_of_a_column_A": [-0.19, -0.1], "volume_per_cation_site_A3": 22.18, "by_element": {"Al": {"coordination": 4.1, "bond_A": 1.944, "bader_charge_e": 2.51}, "Sc": {"coordination": 4.7, "bond_A": 2.106, "bader_charge_e": 1.88}, "Mg": {"coordination": 4.4, "bond_A": 2.094, "bader_charge_e": 1.7}, "Ti": {"coordination": 4.3, "bond_A": 1.977, "bader_charge_e": 2.06}, "N": {"coordination": 4.1, "bond_A": 1.99, "bader_charge_e": -2.27}}}, "gap_eV": {"r²SCAN+rVV10": 1.98, "HSE06": 2.83}}}}, "lowest_free_path_found": {"search": "PET-MAD relaxed 10 paths, towards 1 reversed state. The one that was kept, by its r²SCAN+rVV10 top, began as the route by the layered hexagonal structure, taken as a moving front. It has 3 high summits in PET-MAD, of which r²SCAN+rVV10 refined 2.", "barrier_meV_per_formula_unit": {"r²SCAN+rVV10": 58.4, "r²SCAN": 68.7, "PBEsol": 33.3, "LDA": 26.6, "HSE06": 57.4}, "r²SCAN+rVV10": {"barrier_eV_per_cell": 2.8, "barrier_over_the_lowest_uniform_one": 0.86, "columns_at_the_top": {"under a fifth of the way": 0, "on their way": 24, "over four fifths of the way": 0}}, "top": {"r²SCAN+rVV10": {"a_A": 3.413, "c_A": 4.383, "c_over_a": 1.284, "mean_u": 0.5229, "least_and_most_buckling_of_a_column_A": [-0.25, 0.08], "volume_per_cation_site_A3": 22.12, "by_element": {"Al": {"coordination": 4.3, "bond_A": 1.95, "bader_charge_e": 2.51}, "Sc": {"coordination": 4.8, "bond_A": 2.115, "bader_charge_e": 1.88}, "Mg": {"coordination": 4.4, "bond_A": 2.107, "bader_charge_e": 1.7}, "Ti": {"coordination": 4.5, "bond_A": 1.994, "bader_charge_e": 2.07}, "N": {"coordination": 4.3, "bond_A": 1.998, "bader_charge_e": -2.27}}}, "gap_eV": {"r²SCAN+rVV10": 1.87, "HSE06": 2.72}}}, "changes": {"from": "AlN with Sc on 33.3% of the cation sites, stress-free", "the barrier to uniform reversal by the layered hexagonal structure, in meV per formula unit": {"r²SCAN+rVV10": -13.9, "r²SCAN": -14.3, "PBEsol": -10.8, "LDA": -11.0, "HSE06": -13.6, "methods_agree_on_the_sign": "yes"}, "the barrier on the lowest free path found, in meV per formula unit": {"r²SCAN+rVV10": -1.6, "r²SCAN": 10.6, "HSE06": 0.5, "methods_agree_on_the_sign": "no"}, "the polarisation that reverses by the layered hexagonal structure, in μC/cm²": {"r²SCAN+rVV10": -2.3, "r²SCAN": -1.9, "PBEsol": -2.6, "LDA": -3.3, "methods_agree_on_the_sign": "yes"}}, "r²SCAN+rVV10_structure_at_the_top_by_the_layered_hexagonal_structure": {"cell_A": [[10.214, 0.0, 0.0], [0.0, 11.794, 0.0], [0.0, 0.0, 8.84]], "fractional_positions": {"Al": "0.9982 0.0103 0.9616; 0.1605 0.2498 0.9600; 0.9984 0.1617 0.2155; 0.9948 0.0063 0.4663; 0.1584 0.2461 0.4686; 0.9955 0.1662 0.7130; 0.1569 0.4132 0.7077; 0.1608 0.9260 0.2160; 0.9927 0.4995 0.4544; 0.9928 0.6698 0.7108; 0.1588 0.9223 0.7112; 0.3289 0.1662 0.2126; 0.5010 0.4137 0.2128; 0.5041 0.2488 0.4589; 0.3341 0.4962 0.9592; 0.5060 0.7438 0.9559; 0.5040 0.9172 0.2166; 0.5076 0.7528 0.4725; 0.5086 0.9154 0.7123; 0.8336 0.2462 0.9599; 0.6713 0.1618 0.2255; 0.6707 0.9974 0.4610; 0.8334 0.2432 0.4691; 0.6694 0.1605 0.7050; 0.6662 0.5019 0.9683; 0.8383 0.9235 0.2209; 0.6678 0.4983 0.4618; 0.8333 0.7542 0.4601; 0.6757 0.6721 0.7061; 0.8361 0.9205 0.7072", "Sc": "0.1682 0.4072 0.2222; 0.9999 0.4976 0.9737; 0.1628 0.7573 0.9681; 0.1584 0.7556 0.4642; 0.3334 0.9959 0.9684; 0.5063 0.2494 0.9793; 0.3371 0.0013 0.4665; 0.3313 0.1702 0.7198; 0.5084 0.4140 0.7224; 0.3392 0.6687 0.2170; 0.3356 0.4935 0.4731; 0.3343 0.6701 0.7182; 0.6715 0.9995 0.9708; 0.8265 0.4051 0.2182; 0.8316 0.7567 0.9692; 0.6663 0.6687 0.2251", "Mg": "0.9972 0.6714 0.2162", "Ti": "0.8340 0.4163 0.7126", "N": "0.9989 0.0044 0.2373; 0.1621 0.2324 0.2392; 0.9959 0.1666 0.4886; 0.1487 0.4101 0.4844; 0.9968 0.0050 0.7309; 0.1495 0.2538 0.7307; 0.9973 0.1722 0.9801; 0.1767 0.4096 0.9798; 0.9951 0.4977 0.2330; 0.1691 0.7660 0.2299; 0.9848 0.6588 0.4904; 0.1535 0.9301 0.4846; 0.9956 0.4995 0.7287; 0.1533 0.7594 0.7276; 0.9975 0.6663 0.9734; 0.1521 0.9309 0.9845; 0.3372 0.0020 0.2295; 0.5008 0.2471 0.2338; 0.3337 0.1810 0.4805; 0.5161 0.4084 0.4847; 0.3355 0.9890 0.7288; 0.5154 0.2409 0.7351; 0.3213 0.1728 0.9850; 0.5026 0.4264 0.9820; 0.3441 0.4907 0.2349; 0.5027 0.7627 0.2441; 0.3433 0.6714 0.4829; 0.5152 0.9134 0.4862; 0.3214 0.4897 0.7305; 0.5168 0.7541 0.7267; 0.3444 0.6600 0.9749; 0.5037 0.9004 0.9846; 0.6669 0.9998 0.2378; 0.8358 0.2329 0.2436; 0.6664 0.1630 0.4772; 0.8305 0.4118 0.4862; 0.6713 0.0003 0.7268; 0.8299 0.2444 0.7258; 0.6811 0.1698 0.9945; 0.8196 0.4067 0.9754; 0.6560 0.4923 0.2377; 0.8320 0.7662 0.2392; 0.6702 0.6636 0.4842; 0.8355 0.9208 0.4816; 0.6824 0.5106 0.7321; 0.8328 0.7578 0.7241; 0.6600 0.6596 0.9806; 0.8478 0.9282 0.9880"}}, "run_times": ["one route's r²SCAN+rVV10 relaxations and elastic bands in our DFT code, with starts and steps from PET-MAD (96 atoms): 508 s on 8 vCPUs (AMD EPYC).", "a search for paths with PET-MAD, and its r²SCAN+rVV10 saddles in our DFT code, 2 runs (96 atoms): 2,141 to 5,072 s each on 16 vCPUs (AMD EPYC).", "r²SCAN+rVV10 single points in our DFT code, with a search for lower electronic states and Bader charges (96 atoms): 1,219 s on 8 vCPUs (Intel Xeon).", "the phases, bands and saddle relaxed again in r²SCAN, in our DFT code, with steps from PET-MAD (96 atoms): 839 s on 8 vCPUs (Intel Xeon).", "r²SCAN single points in our DFT code, with a search for lower electronic states (96 atoms): 362 s on 8 vCPUs (AMD EPYC).", "the phases, bands and saddle relaxed again in PBEsol, in our DFT code, with steps from PET-MAD (96 atoms): 1,692 s on 8 vCPUs (Intel Xeon).", "PBEsol single points in our DFT code, with a search for lower electronic states (96 atoms): 92 s on 8 vCPUs (Intel Xeon).", "the phases, bands and saddle relaxed again in LDA, in our DFT code, with steps from PET-MAD (96 atoms): 810 s on 8 vCPUs (Intel Xeon).", "LDA single points in our DFT code, with a search for lower electronic states (96 atoms): 143 s on 8 vCPUs (Intel Xeon).", "HSE06 single points in our DFT code, with a search for lower electronic states (96 atoms): 40 s on one H100.", "r²SCAN+rVV10 single points in our DFT code, with a search for lower electronic states and Berry phases (96 atoms): 519 s on 8 vCPUs (Intel Xeon).", "r²SCAN single points in our DFT code, with a search for lower electronic states and Berry phases (96 atoms): 557 s on 8 vCPUs (AMD EPYC).", "PBEsol single points in our DFT code, with a search for lower electronic states and Berry phases (96 atoms): 192 s on 8 vCPUs (Intel Xeon).", "LDA single points in our DFT code, with a search for lower electronic states and Berry phases (96 atoms): 182 s on 8 vCPUs (Intel Xeon)."]}